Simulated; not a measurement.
{"material": "Ce(001) on C-ended Ti₃AlC(001) (antiperovskite structure)", "family": "metal films on conducting carbides and nitrides", "design": {"metal": "Ce(001)", "substrate": "Ti3AlC(001):C"}, "interface": "Ce(001) on C-ended Ti₃AlC(001) (antiperovskite structure)", "metal_structure": "fcc", "model": "A clean film on a clean face, at 0 K. It is strained to a common cell with at least six of its atoms to a layer, and never to a smaller one or a multiple of that, even where the two lattices match, so it usually meets the face at many different sites. The work of adhesion is the work to part them, or twice the metal's surface energy if that is less. The contact angle follows from it by the Young–Dupré equation.", "method": "r²SCAN+rVV10 with PAW at 450 eV, in the DFT code. The learned potential PET-MAD searched for the face's reconstruction and the film's placing, and DFT relaxed the lowest that it found, with the ceramic's lower half held and the film's outer layers rigid. There is no dipole correction. Each material's crystal and surface energy, and an insulator's band edges, were calculated once beforehand, and aren't among this design's timed runs.", "check_against_measurements": {"summary": "The work of adhesion was compared with published wetting, mostly read at second hand (Samsonov 1980, Xiao 1996, Nicholas 1998, Frage 2002, and others). Nearly all is of liquid drops, whose works were divided by 0.78, the median ratio of the liquids' measured tensions to the calculated surface energies. Only six pairs on these crystals were scored, too few for a verdict. Changes between Ag, Cu, Co and Ni on TiN were 0.89 J/m² off, against 1.68 for predicting none. The one change of substrate was 2.7 J/m² off, against a single doubtful angle for Co on ZrN, so the least change is supported only for a change of metal. On TiN and TiC, Ag, Cu, Co and Sn came out 0.5 to 1.2 J/m² too high. Pairs that reacted in the laboratory or were disputed were left out, though some are allowed here, such as Co on TiC. The angle was not scored, and the height is unchecked. Those six are all on the rock salt structure. Two that were found later, Cu on Mo₂C and Ag on Ti₂SnC, were missed by 0.1 and 0.2 J/m². The second was calculated to wet fully, so its value is just twice silver's surface energy. The other structures are unchecked, as are films of Sb, Bi and compounds.", "properties": {"work of adhesion": {"bar": "missed, with an error in a change of 1.30 J/m² where at most 0.45 was allowed, on 4 independent changes where 8 were needed", "least_change_taken_as_resolved": "1.5 J/m²"}}}, "warnings": ["This face's ending names its highest atoms, or an ionic crystal's highest cation, which needn't make up its whole outer plane."], "caution": "Some of these results are doubtful; see the notes after them.", "work_of_adhesion_J_per_m2": 2.5, "work_to_part_J_per_m2": 2.5, "work_to_part_before_sides_relax_J_per_m2": 2.91, "work_to_part_by_PET_MAD_J_per_m2": 2.28, "given_back_as_sides_relax_J_per_m2": {"film": 0.35, "ceramic": 0.06}, "contact_angle_degrees": 45, "metal_surface_energy_J_per_m2": 1.46, "ceramic_surface_energy_mean_of_both_faces_J_per_m2": 2.25, "first_layer_above_highest_ceramic_atom_angstrom": 2.23, "first_layer_to_nearest_ceramic_atom": {"Ce–Ti": {"least_angstrom": 3.06, "mean_angstrom": 3.19, "film_atoms": 8, "film_atoms_near_the_least": 8, "near_means_within_angstrom": 0.35}, "Ce–Al": {"least_angstrom": 4.72, "mean_angstrom": 5.06, "film_atoms": 8, "film_atoms_near_the_least": 4, "near_means_within_angstrom": 0.35}, "Ce–C": {"least_angstrom": 2.46, "mean_angstrom": 2.86, "film_atoms": 8, "film_atoms_near_the_least": 4, "near_means_within_angstrom": 0.35}}, "in_the_top_angstrom_of_a_cell_of_the_bare_face": "1 C and 2 Ti", "area_angstrom2": 86.5, "film_principal_strains": [0.0067, 0.0067], "angle_as_laid_between_film_shortest_in_plane_bond_and_face_shortest_repeat_degrees": 18.4, "k_mesh": [3, 3, 1], "crystals": ["Ti₃AlC is indexed in Pm-3m, with a = 4.160 Å, as DFT relaxed it. It started from the Materials Project's entry mp-3271, which PET-MAD relaxed first."], "structure_relaxed_by_PET_MAD": {"cell_angstrom": [[4.16, 8.321, 0.0], [-8.321, 4.16, 0.0], [0.0, 0.0, 26.94]], "elements": ["Ti", "Ti", "Ti", "Ti", "Ti", "Al", "Al", "Al", "Al", "Al", "Ti", "Ti", "Ti", "Ti", "Ti", "Ti", "Ti", "Ti", "Ti", "Ti", "C", "C", "C", "C", "C", "Ti", "Ti", "Ti", "Ti", "Ti", "Al", "Al", "Al", "Al", "Al", "Ti", "Ti", "Ti", "Ti", "Ti", "Ti", "Ti", "Ti", "Ti", "Ti", "C", "C", "C", "C", "C", "Ce", "Ce", "Ce", "Ce", "Ce", "Ce", "Ce", "Ce", "Ce", "Ce", "Ce", "Ce", "Ce", "Ce", "Ce", "Ce", "Ce", "Ce", "Ce", "Ce", "Ce", "Ce", "Ce", "Ce", "Ce", "Ce", "Ce", "Ce", "Ce", "Ce", "Ce", "Ce"], "positions_angstrom": [[-2.081, 6.24, 5.5], [-2.081, 10.401, 5.5], [-6.241, 6.24, 5.5], [2.08, 6.24, 5.5], [-2.081, 2.08, 5.5], [-4.16, 4.16, 5.611], [-4.16, 8.321, 5.611], [-0.0, 0.0, 5.611], [-0.0, 4.16, 5.611], [-0.0, 8.321, 5.611], [-2.08, 4.16, 7.549], [-2.08, 8.321, 7.549], [-6.241, 4.16, 7.549], [2.08, 4.16, 7.549], [2.08, 8.321, 7.549], [-4.16, 6.24, 7.549], [-4.16, 10.401, 7.549], [-0.0, 2.08, 7.549], [-0.0, 6.24, 7.549], [-4.16, 2.08, 7.549], [-2.08, 6.24, 7.549], [-2.08, 10.401, 7.549], [-6.241, 6.24, 7.549], [2.08, 6.24, 7.549], [-2.08, 2.08, 7.549], [-2.08, 6.244, 9.655], [-2.065, 10.398, 9.628], [-6.231, 6.261, 9.617], [2.072, 6.224, 9.617], [-2.093, 2.085, 9.627], [-4.145, 4.16, 9.658], [-4.161, 8.325, 9.649], [0.0, 0.004, 9.645], [-0.002, 4.166, 9.649], [-0.017, 8.328, 9.66], [-2.045, 4.147, 11.624], [-2.118, 8.339, 11.626], [-6.217, 4.183, 11.585], [2.079, 4.164, 11.678], [2.063, 8.304, 11.582], [-4.161, 6.237, 11.622], [-4.155, 10.421, 11.609], [-0.008, 2.063, 11.611], [-0.006, 6.247, 11.626], [-0.002, 10.399, 11.697], [-2.083, 6.243, 12.012], [-2.087, 10.434, 11.817], [-6.255, 6.24, 11.782], [2.089, 6.249, 11.785], [-2.079, 2.054, 11.816], [-4.137, 16.915, 14.357], [-2.196, 14.523, 14.256], [-8.358, 20.522, 14.352], [-7.45, 17.252, 14.334], [-6.221, 14.232, 14.261], [-1.98, 18.775, 14.26], [-10.417, 14.892, 14.266], [-5.04, 20.192, 14.336], [-2.986, 19.72, 16.719], [-2.068, 16.629, 16.917], [-7.168, 21.958, 16.547], [-6.233, 18.729, 16.386], [-5.277, 15.464, 16.543], [-4.174, 12.484, 16.838], [-9.463, 17.712, 16.7], [-8.312, 14.555, 16.845], [-4.155, 17.668, 19.129], [-3.115, 14.548, 19.129], [-8.316, 19.748, 19.129], [-7.276, 16.628, 19.129], [-6.236, 13.508, 19.129], [-1.035, 18.708, 19.129], [-10.396, 15.588, 19.129], [-5.195, 20.788, 19.129], [-3.115, 19.748, 21.44], [-2.075, 16.628, 21.44], [-7.276, 21.828, 21.44], [-6.236, 18.708, 21.44], [-5.195, 15.588, 21.44], [-4.155, 12.468, 21.44], [-9.356, 17.668, 21.44], [-8.316, 14.548, 21.44]]}, "structure_relaxed_by_DFT": {"cell_angstrom": [[4.16, 8.321, 0.0], [-8.321, 4.16, 0.0], [0.0, 0.0, 26.94]], "elements": ["Ti", "Ti", "Ti", "Ti", "Ti", "Al", "Al", "Al", "Al", "Al", "Ti", "Ti", "Ti", "Ti", "Ti", "Ti", "Ti", "Ti", "Ti", "Ti", "C", "C", "C", "C", "C", "Ti", "Ti", "Ti", "Ti", "Ti", "Al", "Al", "Al", "Al", "Al", "Ti", "Ti", "Ti", "Ti", "Ti", "Ti", "Ti", "Ti", "Ti", "Ti", "C", "C", "C", "C", "C", "Ce", "Ce", "Ce", "Ce", "Ce", "Ce", "Ce", "Ce", "Ce", "Ce", "Ce", "Ce", "Ce", "Ce", "Ce", "Ce", "Ce", "Ce", "Ce", "Ce", "Ce", "Ce", "Ce", "Ce", "Ce", "Ce", "Ce", "Ce", "Ce", "Ce", "Ce", "Ce"], "positions_angstrom": [[-2.081, 6.24, 5.5], [-2.081, 10.401, 5.5], [-6.241, 6.24, 5.5], [2.08, 6.24, 5.5], [-2.081, 2.08, 5.5], [-4.16, 4.16, 5.611], [-4.16, 8.321, 5.611], [-0.0, 0.0, 5.611], [-0.0, 4.16, 5.611], [-0.0, 8.321, 5.611], [-2.08, 4.16, 7.549], [-2.08, 8.321, 7.549], [-6.241, 4.16, 7.549], [2.08, 4.16, 7.549], [2.08, 8.321, 7.549], [-4.16, 6.24, 7.549], [-4.16, 10.401, 7.549], [0.0, 2.08, 7.549], [0.0, 6.24, 7.549], [-4.16, 2.08, 7.549], [-2.08, 6.24, 7.549], [-2.08, 10.401, 7.549], [-6.241, 6.24, 7.549], [2.08, 6.24, 7.549], [-2.08, 2.08, 7.549], [-2.079, 6.24, 9.659], [-2.065, 10.399, 9.622], [-6.238, 6.255, 9.601], [2.076, 6.225, 9.602], [-2.096, 2.08, 9.622], [-4.146, 4.152, 9.624], [-4.164, 8.316, 9.624], [-0.001, -0.001, 9.606], [0.003, 4.164, 9.623], [-0.016, 8.327, 9.626], [-2.03, 4.151, 11.579], [-2.134, 8.327, 11.583], [-6.221, 4.169, 11.546], [2.081, 4.159, 11.647], [2.057, 8.31, 11.549], [-4.148, 6.202, 11.594], [-4.158, 10.412, 11.582], [-0.005, 2.068, 11.584], [-0.016, 6.271, 11.599], [-0.001, 10.402, 11.677], [-2.083, 6.239, 12.047], [-2.083, 10.425, 11.814], [-6.248, 6.237, 11.741], [2.086, 6.241, 11.743], [-2.08, 2.054, 11.814], [-4.192, 16.952, 14.328], [-2.215, 14.537, 14.198], [-8.277, 20.457, 14.332], [-7.398, 17.214, 14.329], [-6.154, 14.096, 14.246], [-1.957, 18.761, 14.2], [-10.488, 15.014, 14.244], [-5.058, 20.241, 14.324], [-3.071, 19.727, 16.592], [-2.078, 16.638, 16.885], [-7.288, 21.906, 16.572], [-6.206, 18.738, 16.494], [-5.206, 15.568, 16.575], [-4.154, 12.483, 16.684], [-9.37, 17.724, 16.578], [-8.328, 14.535, 16.699], [-4.153, 17.682, 18.95], [-3.113, 14.562, 18.95], [-8.314, 19.763, 18.95], [-7.273, 16.642, 18.95], [-6.233, 13.522, 18.95], [-1.033, 18.723, 18.95], [-10.394, 15.602, 18.95], [-5.193, 20.803, 18.95], [-3.113, 19.763, 21.26], [-2.073, 16.642, 21.26], [-7.273, 21.843, 21.26], [-6.233, 18.722, 21.26], [-5.193, 15.602, 21.26], [-4.153, 12.482, 21.26], [-9.354, 17.682, 21.26], [-8.314, 14.562, 21.26]]}, "notes_on_the_results": {"warnings": ["The first layer's atoms have moved sideways against one another by 0.7 Å in rms, so that layer has turned or rearranged under the rest of the film, and the results are for that structure. In PET-MAD this placing takes 2.28 J/m² to part, against a median of 2.26 for all 16."]}, "run_times": ["search of a film's placings with PET-MAD (82 atoms): 124 s on 16 vCPUs (AMD EPYC).", "r²SCAN+rVV10 relaxation of a slab, 4 runs (32 to 82 atoms): 1,024 to 5,138 s each on 16 vCPUs (AMD EPYC, Intel Xeon).", "r²SCAN+rVV10 relaxation of a slab, 2 runs (50 atoms): 60 to 73 s each on 16 vCPUs (AMD EPYC, Intel Xeon)."]}